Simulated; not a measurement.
{"material": "amorphous SiO₂/largely crystalline HfO₂ with an oxide layer of 75% Al and 25% Ca", "family": "dipole layers between amorphous silica and largely crystalline hafnia", "design": {"dopant": "Ca", "codopant": "Al", "share": 75}, "added_cations_1e14_per_cm2": {"Al": 5.44, "Ca": 1.81}, "method": "Learned potentials made this structure. NEP89 quenched the two films, and PET-MAD relaxed them, and then, with every mass set to 25 u, melted the middle of the stack at 5000 K, held it at 3200 K for 4.5 ps, cooled it to 1400 K in 9 ps and then to 100 K, and relaxed it. r²SCAN at 500 eV (PAW, Γ point, dipole correction) then relaxed it for up to 12 steps, towards 0.12 eV/Å. Atoms tagged 0 stayed where the potentials put them, and those tagged 2 moved as one body. The undoped stacks' and crystalline oxides' values were calculated beforehand in the DFT code, with the same PAW files. A threshold shift is the vacuum step of a blank, which is the same stack with a layer of HfO₂, less this stack's.", "check_against_measurements": "This method missed its check: for six elements, differences between mean shifts were 0.32 V off, where 0.25 was allowed and predicting no change gives 0.44. That supports a large change's direction, and not its size. The other quantities are unchecked. Measured with Al alone, in other stacks: +40 mV for each 10¹⁴/cm² (Suarez-Segovia et al., IEEE Electron Device Letters), and +0.12 V for 0.56 nm of its oxide (Zheng et al., IEEE Transactions on Electron Devices, 2022). No measured shift was compared for Ca.", "limits": "There is no silicon channel, gate metal or fixed charge, and the layer was put at the interface by hand. The potentials have no explicit long-range electrostatics. PET-MAD's energies favour large dipoles more than r²SCAN's do, so it probably exaggerates differences between layers. The slab's free faces can set its gap. The melt's height is fixed by an assumed volume for each oxide, which the added thickness mostly repeats.", "note": "This is one small glass. Its step scatters from glass to glass by 0.6 to 1.2 V, depending on the layer, so only the mean of many is a prediction. A state's shares are as the DFT code divides it among the atoms, and another division would give other shares.", "zero_of_the_shifts": "The blank only adds HfO₂ to HfO₂, which should shift nothing, yet its vacuum step lies 0.26 ± 0.05 V from that of the stack with no layer, for an unknown cause. So the zero of these shifts is unsure by about that much, and those from the blank were mostly more negative than the measured ones. This layer's mean shift is negative from the blank and positive from the stack with no layer, so the calculation doesn't show which way it moves a threshold.", "threshold_shift_of_all_cells_V": {"mean": -0.211, "standard_error": 0.076, "cells": 126, "mean_from_the_stack_with_no_layer": 0.06}, "r2SCAN": {"vacuum_step_hafnia_less_silica_eV": -0.686, "slab_gap_eV": 4.022, "highest_filled_state_shares": {"Si": 0.02, "O": 0.94, "Hf": 0.01, "Al": 0.03, "Ca": 0.01}, "lowest_empty_state_shares": {"Si": 0.0, "O": 0.4, "Hf": 0.59, "Al": 0.0, "Ca": 0.0}, "threshold_shift_V": -1.396, "largest_force_left_eV_per_angstrom": 0.108, "dopants": {"Al": {"effective_coordination_number": 4.08, "oxygen_bond_angstrom": 1.776, "share_of_its_oxygens_on_Si": 0.45, "share_of_its_oxygens_on_Hf": 0.59}, "Ca": {"effective_coordination_number": 4.49, "oxygen_bond_angstrom": 2.295, "share_of_its_oxygens_on_Si": 0.57, "share_of_its_oxygens_on_Hf": 0.43}}, "Si_O_Si_bridges": 42, "oxygens_on_one_Si": 12, "O_O_bonds": 0}, "structure_from_the_learned_potentials": {"cell_angstrom": [10.5, 10.5, 28.0], "elements": "Si Si Si O O Si O Si O O O O O Si O Si O Si O O O Si O O Si O O O O O Si Si Si O Si Si O Si O O O O Si O Si O O O O O Si Si O O O Si Si O O O Si O O Si O O O O O O O O Hf O O O Hf O O O O O O O O O O O Hf Hf O O O O Hf O Hf Hf Hf Hf Hf O O O O Hf O Hf O Hf Hf O O O O Hf O O Hf O Hf Hf Hf O O Hf Hf O Hf Hf O O O O Hf O O O O O O O O O Al O O Ca Ca O Al Al O O O O O Al O O O Al Al", "tags": "1000001001111010101000100000111111001100000110100011111111101111011010001222122122122221111112211121212112121222112111222112211122122121112212211111111111111111111", "positions_angstrom": [[4.577, 5.007, 11.269], [4.351, 6.326, 8.661], [2.448, 8.462, 7.812], [2.838, 4.144, 5.972], [7.627, 9.33, 5.114], [5.653, 1.527, 7.562], [5.207, 0.674, 8.845], [7.677, 0.293, 5.809], [6.146, 0.677, 6.242], [0.394, 4.936, 12.468], [8.415, 4.785, 11.922], [3.885, 6.151, 10.235], [6.207, 6.476, 14.216], [7.079, 5.138, 5.915], [9.028, 0.006, 11.904], [1.261, 4.443, 6.222], [2.03, 4.134, 10.168], [0.442, 7.311, 6.163], [3.492, 10.257, 10.746], [1.574, 8.473, 6.429], [0.241, 3.421, 5.421], [9.214, 2.897, 5.737], [6.102, 5.41, 11.214], [8.537, 1.519, 5.078], [8.112, 7.9, 5.745], [5.745, 7.101, 8.503], [7.882, 7.853, 7.366], [10.353, 6.924, 7.614], [10.024, 3.73, 10.194], [0.908, 10.467, 10.984], [0.072, 7.584, 9.12], [9.827, 10.306, 10.508], [7.58, 6.018, 11.328], [0.422, 6.175, 9.91], [7.291, 6.694, 8.355], [4.309, 4.074, 6.651], [2.797, 10.206, 13.189], [9.454, 0.95, 13.212], [3.362, 9.729, 8.16], [4.557, 2.524, 6.963], [8.149, 4.062, 5.353], [8.451, 0.153, 7.227], [8.473, 1.536, 8.095], [9.68, 8.755, 9.849], [3.699, 0.341, 9.266], [7.405, 5.312, 7.506], [1.504, 8.341, 9.108], [3.285, 7.091, 7.727], [7.002, 2.208, 8.165], [9.685, 7.836, 5.31], [6.652, 7.846, 13.499], [9.814, 3.933, 11.858], [8.01, 6.48, 9.788], [3.792, 5.153, 12.67], [9.705, 2.479, 12.593], [2.314, 0.324, 11.756], [2.923, 2.821, 10.471], [9.239, 0.938, 9.455], [2.425, 1.963, 11.757], [4.376, 4.826, 8.085], [4.606, 1.703, 15.407], [10.17, 8.222, 15.473], [4.486, 2.696, 14.177], [0.656, 4.584, 9.425], [0.984, 4.418, 7.842], [2.899, 1.772, 9.217], [4.385, 3.485, 10.725], [9.368, 2.627, 7.335], [8.263, 0.996, 14.302], [7.318, 6.586, 5.18], [1.026, 5.926, 5.584], [5.529, 4.662, 5.725], [1.143, 9.919, 18.754], [3.698, 6.436, 21.099], [6.185, 1.189, 22.858], [3.698, 9.935, 21.101], [6.424, 2.901, 18.742], [6.228, 6.436, 20.902], [0.98, 6.432, 20.923], [5.018, 4.609, 18.983], [6.184, 4.687, 22.856], [3.386, 1.182, 22.919], [5.018, 1.292, 19.244], [8.625, 8.183, 22.922], [0.94, 4.682, 22.879], [6.185, 8.192, 22.852], [8.955, 2.929, 21.107], [10.272, 4.476, 19.132], [6.33, 9.896, 18.749], [3.529, 8.302, 17.256], [5.17, 8.153, 19.316], [2.379, 1.127, 18.702], [5.382, 8.693, 12.971], [6.227, 9.943, 20.898], [2.237, 6.433, 22.502], [10.335, 1.248, 19.314], [1.152, 6.518, 18.837], [8.967, 4.673, 17.486], [10.072, 1.18, 21.402], [8.98, 1.242, 17.693], [7.478, 9.934, 22.486], [2.296, 4.792, 19.166], [0.982, 9.934, 20.921], [5.194, 2.261, 16.92], [7.879, 2.925, 17.27], [2.237, 2.931, 22.502], [0.085, 2.46, 17.117], [10.07, 4.68, 21.404], [7.548, 10.351, 16.868], [7.478, 6.433, 22.489], [2.237, 9.933, 22.503], [8.954, 9.931, 21.105], [10.31, 8.259, 19.22], [2.337, 3.425, 17.101], [6.23, 2.932, 20.899], [1.243, 2.92, 18.822], [4.542, 4.85, 15.648], [7.548, 1.139, 19.113], [7.478, 2.93, 22.488], [3.385, 8.183, 22.918], [4.816, 4.685, 21.383], [3.59, 4.915, 17.525], [6.42, 6.468, 18.758], [0.982, 2.927, 20.92], [3.7, 2.934, 21.103], [9.229, 8.282, 17.23], [1.308, 9.232, 14.754], [5.039, 6.733, 17.194], [4.815, 8.187, 21.38], [4.817, 1.185, 21.382], [1.38, 7.736, 13.493], [0.941, 8.184, 22.879], [8.624, 4.68, 22.92], [7.398, 5.898, 16.803], [10.071, 8.183, 21.404], [7.537, 8.174, 18.443], [2.394, 6.468, 17.159], [10.04, 6.478, 17.549], [0.941, 1.184, 22.879], [8.627, 1.179, 22.921], [1.83, 9.373, 16.879], [8.955, 6.432, 21.11], [3.384, 4.684, 22.917], [4.712, 9.952, 17.546], [7.202, 10.39, 15.104], [7.423, 8.743, 14.608], [10.052, 10.065, 17.452], [0.091, 6.133, 14.419], [1.948, 6.421, 11.842], [7.624, 7.342, 12.254], [4.305, 9.58, 13.989], [3.898, 1.075, 17.744], [0.276, 0.305, 13.921], [7.512, 4.718, 19.08], [10.022, 4.474, 15.777], [2.376, 8.23, 19.033], [3.25, 1.091, 16.015], [5.915, 5.967, 15.795], [5.451, 0.352, 14.81], [1.96, 4.216, 14.639], [3.496, 8.629, 15.218], [0.99, 3.491, 15.877], [3.642, 4.223, 14.215]]}, "structure_after_r2SCAN": {"cell_angstrom": [10.5, 10.5, 28.0], "elements": "Si Si Si O O Si O Si O O O O O Si O Si O Si O O O Si O O Si O O O O O Si Si Si O Si Si O Si O O O O Si O Si O O O O O Si Si O O O Si Si O O O Si O O Si O O O O O O O O Hf O O O Hf O O O O O O O O O O O Hf Hf O O O O Hf O Hf Hf Hf Hf Hf O O O O Hf O Hf O Hf Hf O O O O Hf O O Hf O Hf Hf Hf O O Hf Hf O Hf Hf O O O O Hf O O O O O O O O O Al O O Ca Ca O Al Al O O O O O Al O O O Al Al", "tags": "1000001001111010101000100000111111001100000110100011111111101111011010001222122122122221111112211121212112121222112111222112211122122121112212211111111111111111111", "positions_angstrom": [[4.46, 4.982, 11.186], [4.351, 6.326, 8.661], [2.448, 8.462, 7.812], [2.838, 4.144, 5.972], [7.627, 9.33, 5.114], [5.653, 1.527, 7.562], [5.179, 0.703, 8.852], [7.677, 0.293, 5.809], [6.146, 0.677, 6.242], [0.203, 4.979, 12.317], [8.229, 4.742, 11.889], [3.789, 6.159, 10.189], [5.841, 6.421, 13.934], [7.079, 5.138, 5.915], [8.874, -0.039, 11.818], [1.261, 4.443, 6.222], [1.92, 4.134, 10.164], [0.442, 7.311, 6.163], [3.409, 10.307, 10.707], [1.574, 8.473, 6.429], [0.241, 3.421, 5.421], [9.214, 2.897, 5.737], [5.981, 5.395, 11.076], [8.537, 1.519, 5.078], [8.112, 7.9, 5.745], [5.745, 7.101, 8.503], [7.882, 7.853, 7.366], [10.353, 6.924, 7.614], [9.877, 3.758, 10.092], [0.796, 10.457, 10.915], [0.053, 7.596, 9.103], [9.734, 10.282, 10.46], [7.455, 5.993, 11.268], [0.369, 6.184, 9.877], [7.291, 6.694, 8.355], [4.309, 4.074, 6.651], [2.572, 10.187, 13.079], [9.24, 0.965, 13.09], [3.362, 9.729, 8.16], [4.557, 2.524, 6.963], [8.149, 4.062, 5.353], [8.451, 0.153, 7.227], [8.473, 1.536, 8.095], [9.615, 8.751, 9.781], [3.659, 0.375, 9.233], [7.405, 5.312, 7.506], [1.485, 8.348, 9.099], [3.285, 7.091, 7.727], [7.002, 2.208, 8.165], [9.685, 7.836, 5.31], [6.379, 7.799, 13.326], [9.645, 3.938, 11.756], [7.998, 6.463, 9.779], [3.612, 5.119, 12.538], [9.504, 2.478, 12.467], [2.183, 0.346, 11.663], [2.82, 2.821, 10.402], [9.209, 0.955, 9.442], [2.281, 1.978, 11.673], [4.376, 4.826, 8.085], [4.267, 1.651, 15.102], [9.852, 8.287, 15.176], [4.224, 2.626, 13.855], [0.57, 4.597, 9.4], [0.984, 4.418, 7.842], [2.821, 1.781, 9.139], [4.294, 3.46, 10.636], [9.368, 2.627, 7.335], [7.996, 0.961, 14.129], [7.318, 6.586, 5.18], [1.026, 5.926, 5.584], [5.529, 4.662, 5.725], [0.672, 9.931, 18.42], [3.163, 6.454, 20.728], [5.65, 1.208, 22.487], [3.163, 9.954, 20.729], [5.967, 2.909, 18.39], [5.692, 6.454, 20.53], [0.445, 6.45, 20.551], [4.534, 4.615, 18.654], [5.649, 4.705, 22.484], [2.851, 1.2, 22.547], [4.524, 1.33, 18.899], [8.09, 8.202, 22.55], [0.405, 4.701, 22.507], [5.65, 8.21, 22.48], [8.419, 2.947, 20.735], [9.783, 4.496, 18.739], [5.884, 9.92, 18.41], [3.156, 8.274, 17.095], [4.624, 8.152, 18.916], [1.906, 1.133, 18.364], [5.148, 8.676, 12.76], [5.692, 9.961, 20.526], [1.702, 6.451, 22.13], [9.841, 1.274, 18.956], [0.63, 6.53, 18.466], [8.513, 4.695, 17.09], [9.537, 1.199, 21.03], [8.539, 1.257, 17.339], [6.943, 9.952, 22.115], [1.796, 4.808, 18.826], [0.446, 9.952, 20.549], [4.804, 2.228, 16.598], [7.448, 2.937, 16.917], [1.701, 2.95, 22.13], [-0.332, 2.413, 16.746], [9.534, 4.699, 21.033], [7.138, 10.314, 16.594], [6.943, 6.452, 22.117], [1.702, 9.951, 22.131], [8.419, 9.95, 20.733], [9.791, 8.283, 18.825], [1.924, 3.377, 16.796], [5.694, 2.95, 20.527], [0.767, 2.918, 18.475], [4.142, 4.765, 15.394], [7.073, 1.165, 18.761], [6.942, 2.948, 22.116], [2.85, 8.201, 22.546], [4.281, 4.704, 21.011], [3.099, 4.926, 17.224], [5.973, 6.457, 18.421], [0.447, 2.945, 20.548], [3.165, 2.952, 20.731], [8.738, 8.347, 16.841], [1.05, 9.263, 14.568], [4.583, 6.692, 16.875], [4.28, 8.205, 21.009], [4.282, 1.204, 21.01], [1.152, 7.762, 13.309], [0.406, 8.203, 22.507], [8.089, 4.698, 22.548], [6.938, 5.893, 16.465], [9.535, 8.202, 21.032], [7.05, 8.174, 18.119], [1.923, 6.491, 16.832], [9.54, 6.517, 17.141], [0.406, 1.203, 22.507], [8.092, 1.198, 22.549], [1.495, 9.397, 16.623], [8.42, 6.451, 20.738], [2.849, 4.703, 22.545], [4.277, 9.99, 17.234], [6.868, 10.365, 14.842], [7.098, 8.67, 14.5], [9.64, 10.096, 17.07], [-0.2, 6.208, 14.238], [1.83, 6.418, 11.766], [7.46, 7.328, 12.175], [4.044, 9.49, 13.823], [3.431, 1.091, 17.407], [0.063, 0.408, 13.83], [7.053, 4.727, 18.727], [9.662, 4.455, 15.441], [1.862, 8.212, 18.764], [2.871, 1.071, 15.653], [5.456, 5.921, 15.495], [5.143, 0.302, 14.555], [1.638, 4.081, 14.337], [3.233, 8.557, 15.036], [0.596, 3.412, 15.53], [3.312, 4.098, 13.971]]}, "run_times": ["melt and quench of 2 cells with the learned potential PET-MAD, 64 runs (163 atoms): 1,989 to 5,285 s each on 4 vCPUs (AMD EPYC, Intel Xeon).", "r²SCAN relaxation, 127 runs (163 atoms): 100 to 832 s each on 16 vCPUs (AMD EPYC, Intel Xeon).", "HSE06 single point, 4 runs (163 atoms): 403 to 799 s each on 16 vCPUs (AMD EPYC, Intel Xeon)."]}